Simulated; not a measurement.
{"formula": "InTaF6", "space_group": "Fm-3m", "property": "effective masses", "method": {"name": "r²SCAN without spin–orbit coupling or phonons, as the bare bands' conductivity masses, averaged over each edge's carriers at 300 K", "program": "The DFT code and BoltzTraP2 26.3.1"}, "notes": ["The distance to the next band is the least at one k-point, among the states within 0.1 eV of the edge.", "Spin–orbit coupling on its heavy atoms can change the masses markedly.", "The remaining notes are on the crystal's structure and ground state.", "The gap of a halide in r²SCAN is typically 25 to 35% too narrow, by our tests.", "With spin–orbit coupling a gap in r²SCAN is usually too narrow, so it needn't be nearer the real one than the gap without."], "caution": "Some of these results are doubtful; see the notes after them.", "structure": {"cell": {"a": 9.369}, "sites": [["In", "4a", 0, 0, 0], ["Ta", "4b", 0.5, 0.5, 0.5], ["F", "24e", 0.2964, 0, 0]], "relaxed_in": "r²SCAN", "starting_structure": "a calculated one, made by putting other elements into a structure from the Materials Project or the Crystallography Open Database and relaxing it with the learned potential PET-OMat"}, "values": {"electron_mass_mₑ": 11, "electron_density_of_states_mass_mₑ": 14, "effective_density_of_conduction_states_at_300_K_per_cm3": 1.3e+21, "conduction_bottom_at": "L", "distance_to_the_next_conduction_band_eV": 0.0, "hole_mass_mₑ": 1.5, "hole_density_of_states_mass_mₑ": 3.4, "effective_density_of_valence_states_at_300_K_per_cm3": 1.6e+20, "valence_top_at": "L", "distance_to_the_next_valence_band_eV": "over 3"}, "ground_state": {"method": "r²SCAN", "program": "dft", "energy_above_hull_meV_per_atom": 27, "magnetic_order": "none"}, "notes_on_the_results": {"notes": ["Holes, whose edge lies at L: 1.50 mₑ in all directions. Their density-of-states mass, with all bands and valleys, is 3.39 mₑ. At the edge's own wavevector, the next band lies 3.12 eV lower. Among the states within 0.1 eV of the edge, that vertical distance falls to about 3.02 eV.", "The remaining notes are on the crystal's structure and ground state.", "The crystal lies 27 meV per atom above another structure of this formula, one built by analogy with a form of InTaCl₆, in space group P1."], "on_the_method": {"known_error": "We have no test on bands as narrow as its electrons', whose masses depend strongly on the functional, and whose real carriers often hop as small polarons, while in our tests the holes' masses of nine semiconductors were 13% off HSE06's."}}, "run_times": {"this_property": ["r²SCAN single point with band energies, 3 runs (8 atoms, 4×4×4 k-mesh): from 6 s (bands at 20 k-points) to 11 s (bands at 93 k-points) on 4 vCPUs (AMD EPYC), summing to 25 s.", "r²SCAN single point with band energies, 2 runs (8 atoms, 4×4×4 k-mesh, bands at 320 k-points): 8 to 15 s each on 16 vCPUs (AMD EPYC).", "BoltzTraP2, band interpolation and Boltzmann transport (8 atoms, 4 bands, 122 irreducible k-points): 6 s on 4 vCPUs (Intel Xeon).", "Together these used 8.2 vCPU-minutes."]}}